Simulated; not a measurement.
{"formula": "HoScO3", "space_group": "Pnma", "property": "Seebeck coefficient against doping and temperature", "of": {"carriers": "electrons"}, "method": {"name": "Boltzmann equation at a constant relaxation time, on HSE06's bands without spin–orbit coupling, as our own script fitted them to its levels and r²SCAN's", "program": "Our DFT code and BoltzTraP2 26.3.1", "known_error": "In our only tests with gaps over 1 eV in r²SCAN, on three oxides and TiCoSb, whose gaps reach 2.2 eV, it fell short of all 14 measured coefficients, typically by a third. Those tests were with spin–orbit coupling."}, "notes": ["BoltzTraP2 interpolated the bands from 156 k-points that symmetry leaves distinct, and misses further points near the edges by about 2 meV.", "Each mass is that of one parabolic band with as many electrons and the same conductivity or Seebeck coefficient.", "The values without an axis are for grains of all orientations side by side.", "While one sign of carrier conducts, the coefficient depends on how the relaxation time changes with energy, and not on its length. The second set of values has scattering in proportion to the density of states, which in doped crystals missed measurements by more, nearly always falling short, and sometimes had the wrong sign.", "Doping only moves the Fermi level in the static crystal's bands, which is crude at 10²¹ per cm³. Phonon drag and polarons are left out, and whether the crystal can be so doped or so heated isn't calculated.", "The remaining notes are on the crystal's structure and ground state.", "Ho is calculated as trivalent, with its 4f electrons held in the core, so their moment and levels are left out. Its PAW file is pslibrary's, regenerated with an added f projector that was set by agreement with VASP.", "The gap in r²SCAN is usually too narrow, but the 4f levels that are left out, above all Pr's and Tb's, can really lie inside a wide gap, and make the real one narrower still."], "caution": "Some of these results are doubtful; see the notes after them.", "structure": {"cell": {"a": 5.691, "b": 7.894, "c": 5.388}, "sites": [["Ho", "4c", 0.064, 0.25, 0.4789], ["Sc", "4a", 0, 0, 0], ["O", "4c", 0.4416, 0.25, 0.6327], ["O", "8d", 0.1933, 0.5694, 0.6903]], "relaxed_in": "r²SCAN", "starting_structure": "a measured one from the Crystallography Open Database"}, "values": {"net_doping_per_cm3": [1e+18, 1e+19, 1e+20, 1e+21], "seebeck_coefficient_microvolt_per_K": {"300 K": [-750, -551, -355, -171], "600 K": [-830, -632, -434, -238], "900 K": [-865, -667, -469, -271]}, "seebeck_coefficient_with_scattering_by_density_of_states_microvolt_per_K": {"300 K": [-684, -486, -290, -115], "600 K": [-783, -585, -387, -198], "900 K": [-838, -640, -442, -249]}, "seebeck_coefficient_by_axis_microvolt_per_K": {"a": {"300 K": [-740, -541, -345, -166], "600 K": [-840, -642, -444, -252], "900 K": [-882, -684, -486, -289]}, "b": {"300 K": [-742, -544, -347, -164], "600 K": [-813, -614, -416, -219], "900 K": [-840, -642, -443, -244]}, "c": {"300 K": [-765, -567, -369, -181], "600 K": [-839, -641, -443, -246], "900 K": [-874, -675, -477, -279]}}, "conductivity_over_relaxation_time_1e18_per_ohm_m_s": {"300 K": [0.01, 0.1, 1.0, 9.6], "600 K": [0.0081, 0.081, 0.81, 7.7], "900 K": [0.0067, 0.067, 0.67, 6.4]}, "conductivity_over_relaxation_time_by_axis_1e18_per_ohm_m_s": {"a": {"300 K": [0.0078, 0.078, 0.77, 6.9], "600 K": [0.0061, 0.061, 0.61, 5.8], "900 K": [0.0054, 0.054, 0.54, 5.2]}, "b": {"300 K": [0.012, 0.12, 1.2, 11], "600 K": [0.0086, 0.086, 0.85, 8.0], "900 K": [0.0064, 0.064, 0.63, 6.0]}, "c": {"300 K": [0.011, 0.11, 1.1, 11], "600 K": [0.0097, 0.097, 0.97, 9.4], "900 K": [0.0083, 0.083, 0.83, 8.1]}}, "fermi_level_above_the_conduction_band_bottom_eV": {"300 K": [-0.16, -0.1, -0.04, 0.03], "600 K": [-0.38, -0.26, -0.14, -0.02], "900 K": [-0.62, -0.45, -0.27, -0.08]}, "conductivity_mass_in_electron_masses": {"300 K": [2.7, 2.7, 2.7, 2.9], "600 K": [3.5, 3.5, 3.5, 3.6], "900 K": [4.2, 4.2, 4.2, 4.4]}, "seebeck_mass_in_electron_masses": {"300 K": [7.3, 7.3, 7.3, 7.4], "600 K": [6.8, 6.8, 6.8, 6.7], "900 K": [5.9, 5.9, 5.9, 5.8]}, "highest_power_factor_over_relaxation_time_1e10_W_per_m_K2_s": {"300 K": 28, "600 K": 44, "900 K": 47}, "doping_at_that_power_factor_per_cm3": {"300 K": 1e+21, "600 K": 1e+21, "900 K": 1e+21}, "seebeck_coefficient_at_that_power_factor_microvolt_per_K": {"300 K": -171, "600 K": -238, "900 K": -271}, "gap_of_these_bands_eV": 6.39}, "ground_state": {"method": "r²SCAN", "program": "our DFT code", "energy_above_hull_meV_per_atom": 21, "magnetic_order_without_4f_moments": "none"}, "notes_on_the_results": {"notes": ["The bands are r²SCAN's, corrected by a fit to HSE06's own levels at 46 k-points. Near the edges the fit misses a point that is left out of it by about 6 meV, on average.", "The bands have a gap of 6.39 eV, against a gap of 5.12 eV in r²SCAN. The 4f electrons of Ho are held in the core. That leaves out their moments, which would scatter the carriers, and their levels, which may lie in the gap and trap them.", "Within 0.3 eV of their bottom, the conduction bands have minima at the zone-boundary point k = (0.5, 0, 0.5) (one valley, shared by 2 bands), at Γ (one valley), at a point near k = (0, 0, 0.26) (2 valleys, 0.07 eV higher), at a point near k = (0.38, 0.02, 0.38) (4 valleys, 0.14 eV higher) and further off at other points. Here k is in the reciprocal axes of the conventional cell. Valleys with a barrier of under 15 meV between them count as one.", "These bands leave out spin–orbit coupling, which our DFT code can't give with the PAW files that we made to hold 4f in the core. It would change the coefficient wherever it splits or moves a band's edge, and may well split the electrons', which several bands share. In VASP's r²SCAN, the bands have a gap of 5.11 eV with it, and a gap of 5.12 eV without.", "The highest power factor is sought among the dopings of 10¹⁷ to 10²¹ per cm³ that give the coefficient the carriers' own sign, and leave the Fermi level within 0.5 eV of the gap. At 300, 600 and 900 K it is still rising at one of those limits.", "The remaining notes are on the crystal's structure and ground state.", "Only estimates put some other structures of this formula higher, so one may still be lower. They rest on stored DFT results in VASP's r²SCAN, shifted by a fit to the scale of our DFT code's r²SCAN. Only the shift depends on structures that a learned potential relaxed."]}, "run_times": {"this_property": ["Our DFT code, r²SCAN single point with band energies, 3 runs (20 atoms, 36 k-points): from 9 s (bands at 44 k-points) to 13 s (bands at 94 k-points) on 16 vCPUs (Intel Xeon), summing to 33 s.", "Our DFT code, r²SCAN single point with band energies, 3 runs (20 atoms, 36 k-points): from 10 s (bands at 4 k-points) to 14 s (bands at 10 k-points) on 4 vCPUs (Intel Xeon), summing to 38 s.", "Gaussian-process model of a hybrid's correction to the bands, 3 runs: 3 to 7 s each on 4 vCPUs (Intel Xeon), summing to 13 s.", "Our DFT code, HSE06 single point with band energies, 2 runs (20 atoms, 24 k-points, light settings): 3.1 min (bands at 16 k-points) and 3.6 min (bands at 20 k-points) on 16 vCPUs (Intel Xeon).", "BoltzTraP2, band interpolation and Boltzmann transport (20 atoms, 23 bands, 156 irreducible k-points): 14 s on 4 vCPUs (Intel Xeon).", "BoltzTraP2, band interpolation and search for valleys (20 atoms, 23 bands, 156 irreducible k-points): 4 s on 4 vCPUs (Intel Xeon).", "Together these used 2.0 vCPU-hours."]}}